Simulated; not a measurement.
{"formula": "SiC", "space_group": "R3m", "property": "phonon spectrum", "method": {"name": "harmonic phonons by finite displacements in r²SCAN", "program": "The DFT code for the forces and phonopy 4.13 for the interpolation, with our own scripts for the force constants and sums", "known_error": "In our tests of r²SCAN on insulators without moments, the highest optical frequency at Γ, without any longitudinal shift, was typically 1.3% from the measured one (91 crystals) and the entropy at 298 K 1.2% (62), with nine in ten within about 6 and 4%, but one soft polar mode was 30% too low."}, "notes": ["The force constants are from frozen waves at 8 distinct wavevectors, on a superlattice that is at least 12 Å across.", "The LO–TO splitting is from Born charges and ε∞ found by perturbation theory with r²SCAN.", "The optical frequencies at Γ are without the shift of the longitudinal modes.", "The sums over the modes are given whether or not the crystal survives to each temperature, and leave out anharmonicity and thermal expansion.", "An instability between the calculated wavevectors could be missed, as could a weak one to a uniform strain.", "The Debye temperature is that of a Debye spectrum with the same mean frequency, and can lie far from the usual one, which rests on the sound waves.", "The dispersion's lines are in the reciprocal axes of the conventional cell, and run from Γ up to the wave that doubles the primitive cell. A point with * is interpolated, which is least sure for the lowest branches, and can make a real mode imaginary. At ζ = 0 the longitudinal modes have their shift for that direction.", "Wavevectors q are in the reciprocal axes of the conventional cell.", "The remaining notes are on the crystal's structure and ground state.", "The gap in r²SCAN is typically 20 to 30% too narrow, by our tests."], "structure": {"cell": {"a": 3.079, "c": 52.864}, "sites": [["Si", "3a", 0, 0, 0], ["Si", "3a", 0, 0, 0.0953], ["Si", "3a", 0, 0, 0.2381], ["Si", "3a", 0, 0, 0.381], ["Si", "3a", 0, 0, 0.5238], ["Si", "3a", 0, 0, 0.6191], ["Si", "3a", 0, 0, 0.8095], ["C", "3a", 0, 0, 0.0357], ["C", "3a", 0, 0, 0.131], ["C", "3a", 0, 0, 0.2739], ["C", "3a", 0, 0, 0.4168], ["C", "3a", 0, 0, 0.5595], ["C", "3a", 0, 0, 0.6548], ["C", "3a", 0, 0, 0.8453]], "relaxed_in": "r²SCAN", "starting_structure": "a calculated one from the Materials Project"}, "values": {"has_imaginary_modes": false, "highest_frequency_cm-1": 978, "optical_frequencies_at_gamma_cm-1": [129, 129, 132, 132, 221, 221, 223, 223, 246, 247, 266, 266, 267, 267, 455, 458, 594, 596, 770, 770, 770, 770, 780, 780, 782, 782, 791, 793, 793, 794, 794, 800, 800, 856, 857, 912, 915, 955, 961], "highest_longitudinal_frequency_at_gamma_cm-1": 978, "frequencies_at_zone_boundary_cm-1": {"q = (0, 0, 3/2)": [68, 68, 69, 69, 126, 126, 181, 181, 184, 184, 248, 248, 252, 252, 272, 272, 357, 359, 534, 541, 617, 769, 769, 771, 771, 778, 778, 787, 787, 788, 788, 798, 798, 798, 798, 845, 882, 885, 937, 941, 969, 970], "q = (1/2, 0, 1/2)": [272, 291, 301, 303, 317, 348, 349, 350, 374, 374, 382, 396, 417, 419, 556, 559, 583, 587, 608, 621, 633, 760, 762, 763, 764, 767, 768, 770, 770, 770, 772, 772, 775, 789, 789, 838, 842, 849, 854, 857, 862, 864], "q = (0, 1/2, 1)": [280, 281, 297, 306, 326, 328, 364, 364, 365, 373, 377, 398, 406, 427, 556, 559, 580, 588, 609, 625, 628, 760, 762, 763, 766, 767, 768, 768, 769, 771, 771, 772, 775, 788, 789, 840, 841, 848, 855, 858, 863, 863]}, "dispersion_cm-1": {"(ζ, 0, 0)": {"ζ = 0": [0, 0, 0, 129, 129, 132, 132, 221, 221, 223, 223, 246, 247, 266, 266, 267, 267, 455, 458, 594, 596, 770, 770, 770, 770, 780, 780, 782, 782, 791, 793, 793, 794, 794, 800, 856, 857, 912, 915, 955, 961, 978], "ζ = 3/4": [208, 214, 229, 237, 261, 289, 289, 316, 322, 330, 339, 372, 388, 392, 412, 438, 444, 463, 503, 528, 555, 761, 763, 768, 771, 776, 776, 778, 779, 781, 785, 785, 787, 788, 791, 862, 873, 883, 909, 919, 936, 939], "ζ = 3/2": [280, 281, 295, 303, 326, 328, 363, 364, 365, 368, 377, 397, 405, 427, 556, 559, 580, 588, 609, 625, 628, 760, 762, 763, 766, 767, 768, 768, 768, 771, 771, 772, 775, 788, 789, 840, 841, 848, 855, 857, 862, 863]}, "(ζ, ζ, 0)": {"ζ = 0": [0, 0, 0, 129, 129, 132, 132, 221, 221, 223, 223, 246, 247, 266, 266, 267, 267, 455, 458, 594, 596, 770, 770, 770, 770, 780, 780, 782, 782, 791, 793, 793, 794, 794, 800, 856, 857, 912, 915, 955, 961, 978], "ζ = 1/3*": [340, 340, 356, 362, 366, 383, 383, 439, 446, 451, 459, 467, 468, 473, 526, 526, 544, 545, 546, 563, 563, 741, 741, 754, 755, 757, 759, 760, 765, 766, 767, 768, 770, 814, 814, 850, 851, 867, 867, 869, 870, 870], "ζ = 1/2": [280, 281, 297, 306, 326, 328, 364, 364, 365, 373, 377, 398, 406, 427, 556, 559, 580, 588, 609, 625, 628, 760, 762, 763, 766, 767, 768, 768, 769, 771, 771, 772, 775, 788, 789, 840, 841, 848, 855, 858, 863, 863]}, "(0, 0, ζ)": {"ζ = 0": [0, 0, 0, 129, 129, 132, 132, 221, 221, 223, 223, 246, 247, 266, 266, 267, 267, 455, 458, 594, 596, 770, 770, 770, 770, 780, 780, 782, 782, 793, 793, 794, 794, 800, 800, 856, 857, 912, 915, 955, 961, 973], "ζ = 3/4*": [35, 35, 63, 101, 101, 158, 158, 187, 204, 204, 237, 237, 260, 260, 270, 270, 304, 409, 500, 570, 611, 769, 769, 771, 771, 779, 779, 784, 784, 791, 791, 796, 796, 799, 799, 848, 869, 899, 927, 949, 965, 972], "ζ = 3/2": [68, 68, 69, 69, 126, 126, 181, 181, 184, 184, 248, 248, 252, 252, 272, 272, 357, 359, 534, 541, 617, 769, 769, 771, 771, 778, 778, 787, 787, 788, 788, 798, 798, 798, 798, 845, 882, 885, 937, 941, 969, 970]}}, "density_of_states": {"bin_width_cm-1": 50, "percent_of_modes": [0, 0, 1, 1, 2, 6, 9, 9, 6, 4, 5, 6, 1, 0, 1, 31, 2, 12, 3, 1]}, "mean_frequency_cm-1": 602, "mean_frequency_by_element_cm-1": {"Si": 470, "C": 735}, "debye_temperature_of_the_mean_frequency_K": 1156, "widest_gap_cm-1": 108, "branch_groups": [{"branches": 21, "range_cm-1": [0, 633], "kinetic_energy_percent": {"Si": 84, "C": 16}}, {"branches": 14, "range_cm-1": [741, 814], "kinetic_energy_percent": {"C": 82, "Si": 18}}, {"branches": 7, "range_cm-1": [838, 978], "kinetic_energy_percent": {"C": 87, "Si": 13}}], "zero_point_energy_meV_per_atom": 112.0, "vibrational_free_energy_meV_per_atom": {"50 K": 112, "100 K": 112, "200 K": 110, "298 K": 104, "600 K": 58, "1000 K": -51}, "vibrational_entropy_J_per_K_mol_atoms": {"50 K": 0.1, "100 K": 0.7, "200 K": 3.9, "298 K": 8.1, "600 K": 20.3, "1000 K": 31.6}, "isochoric_heat_capacity_J_per_K_mol_atoms": {"50 K": 0.2, "100 K": 2.1, "200 K": 8.0, "298 K": 13.2, "600 K": 20.7, "1000 K": 23.3}, "isochoric_specific_heat_at_298_K_J_per_g_K": 0.66, "mean_on_site_force_constant_N_per_m": {"Si": 421, "C": 406}, "rms_displacement_along_one_axis_at_298_K_Å": {"Si": 0.049, "C": 0.054}, "rms_displacement_along_one_axis_at_0_K_Å": {"Si": 0.039, "C": 0.047}, "rms_displacement_by_axis_at_298_K_Å": {"Si": {"c": 0.049, "perpendicular to c": 0.049}, "C": {"c": 0.054, "perpendicular to c": 0.054}}}, "measured": ["Measured on SiC (phase not stated): Debye temperature 1200 K (298 K).", "Measured on SiC (3C, F-43m): Debye temperature 1200 K (quoted as acoustic-phonon Debye temperature, approximate).", "Measured on SiC (3C, F-43m): Debye temperature 1200 K.", "Measured on SiC (phase not stated): heat capacity 27 J/(mol K) (typical value).", "Measured on SiC (α (hexagonal), P63mc): heat capacity 26.9 J/(mol K) (298 K).", "Measured on SiC (phase not stated): heat capacity 27 J/(mol K), or 13.5 J/(K·mol of atoms) (typical value).", "Measured on SiC (3C (zinc blende), F-43m): highest zone-centre phonon 797.5 cm⁻¹ (292 K, FTIR reflectance).", "Measured on SiC (3-layer polytype, F-43m): highest zone-centre phonon 795 cm⁻¹ (Raman).", "Measured on SiC (phase not stated): standard entropy 8.25 J/(K·mol of atoms) (298 K).", "Measured on SiC (phase not stated): standard entropy 16.61 J/(mol K) (298.15 K).", "Measured on SiC (α, P63mc): standard entropy 16.6 J/(mol K), or 8.3 J/(K·mol of atoms) (298 K).", "Measured on SiC (cubic, F-43m): zone-centre LO phonon 972 cm⁻¹.", "Measured on SiC (cubic, F-43m): zone-centre LO phonon 975 cm⁻¹ (CVD material with residual strain, Raman spectroscopy).", "Measured on SiC (3C (zincblende), F-43m): zone-centre LO phonon 974 cm⁻¹ (inelastic X-ray scattering)."], "ground_state": {"method": "r²SCAN", "program": "dft", "energy_above_hull_meV_per_atom": 0, "magnetic_order": "none"}, "notes_on_the_results": {"notes": ["The zone's boundary is listed only where a wave doubles the cell. The softest mode there has 70% of its kinetic energy on Si and 30% on C, and moves the atoms mostly perpendicular to c."]}, "run_times": {"this_property": ["r²SCAN single point (14 atoms, 512 k-points): 24 s on 4 vCPUs (AMD EPYC).", "r²SCAN single point, 196 runs: from 12 s (14 atoms, 512 k-points) to 76 s (56 atoms, 128 k-points) on 16 vCPUs (AMD EPYC), summing to 2.2 h.", "r²SCAN DFPT permittivity and Born charges with their ground state (14 atoms, 64 k-points, further k-points of its own for the field's response): 12 s on 16 vCPUs (AMD EPYC).", "phonopy, phonon spectrum and thermal properties from given force constants (14 atoms): 4 s on 4 vCPUs (AMD EPYC).", "phonopy, phonon density of states from given force constants (14 atoms): 2 s on 4 vCPUs (AMD EPYC).", "phonopy, phonon dispersion from given force constants (14 atoms): 2 s on 4 vCPUs (AMD EPYC).", "Together these used 35 vCPU-hours."]}}